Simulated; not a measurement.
{"material": "amorphous SiO₂/largely crystalline HfO₂ with an oxide layer of 75% U and 25% Te", "family": "dipole layers between amorphous silica and largely crystalline hafnia", "design": {"dopant": "Te", "codopant": "U", "share": 75}, "added_cations_1e14_per_cm2": {"Te": 1.81, "U": 5.44}, "method": "Learned potentials made this structure. NEP89 quenched the two films, and PET-MAD relaxed them, and then, with every mass set to 25 u, melted the middle of the stack at 5000 K, held it at 3200 K for 4.5 ps, cooled it to 1400 K in 9 ps and then to 100 K, and relaxed it. r²SCAN at 500 eV (PAW, Γ point, dipole correction) then relaxed it for up to 12 steps, towards 0.12 eV/Å. Atoms tagged 0 stayed where the potentials put them, and those tagged 2 moved as one body. The undoped stacks' and crystalline oxides' values were calculated beforehand in the DFT code, with the same PAW files. A threshold shift is the vacuum step of a blank, which is the same stack with a layer of HfO₂, less this stack's.", "check_against_measurements": "This method missed its check: for six elements, differences between mean shifts were 0.32 V off, where 0.25 was allowed and predicting no change gives 0.44. That supports a large change's direction, and not its size. The other quantities are unchecked. No measured shift was compared for Te. No measured shift was compared for U.", "limits": "There is no silicon channel, gate metal or fixed charge, and the layer was put at the interface by hand. The potentials have no explicit long-range electrostatics. PET-MAD's energies favour large dipoles more than r²SCAN's do, so it probably exaggerates differences between layers. The slab's free faces can set its gap. The melt's height is fixed by an assumed volume for each oxide, which the added thickness mostly repeats.", "note": "This is one small glass. Its step scatters from glass to glass by 0.6 to 1.2 V, depending on the layer, so only the mean of many is a prediction. A state's shares are as the DFT code divides it among the atoms, and another division would give other shares.", "zero_of_the_shifts": "The blank only adds HfO₂ to HfO₂, which should shift nothing, yet its vacuum step lies 0.26 ± 0.05 V from that of the stack with no layer, for an unknown cause. So the zero of these shifts is unsure by about that much, and those from the blank were mostly more negative than the measured ones.", "threshold_shift_of_all_cells_V": {"mean": -0.305, "standard_error": 0.071, "cells": 121, "mean_from_the_stack_with_no_layer": -0.029}, "r2SCAN": {"vacuum_step_hafnia_less_silica_eV": -1.949, "slab_gap_eV": 1.653, "highest_filled_state_shares": {"O": 0.79, "Si": 0.02, "Hf": 0.0, "U": 0.19, "Te": 0.01}, "lowest_empty_state_shares": {"O": 0.09, "Si": 0.0, "Hf": 0.0, "U": 0.91, "Te": 0.0}, "threshold_shift_V": 0.331, "largest_force_left_eV_per_angstrom": 0.189, "dopants": {"Te": {"effective_coordination_number": 2.99, "oxygen_bond_angstrom": 1.868, "share_of_its_oxygens_on_Si": 0.17, "share_of_its_oxygens_on_Hf": 0.33}, "U": {"effective_coordination_number": 4.54, "oxygen_bond_angstrom": 2.014, "share_of_its_oxygens_on_Si": 0.17, "share_of_its_oxygens_on_Hf": 0.52}}, "Si_O_Si_bridges": 44, "oxygens_on_one_Si": 8, "O_O_bonds": 0}, "structure_from_the_learned_potentials": {"cell_angstrom": [10.5, 10.5, 30.0], "elements": "O O O O Si O Si O O O O O Si O O Si Si Si O Si Si O O O Si O Si O O Si O O O Si O O O O O Si Si O O Si O O O O O Si Si O O O O O O Si Si O Si O O O Si Si O O Si O O Si O O Hf Hf O O O O O O O O O Hf Hf O Hf O Hf Hf Hf Hf O O Hf O Hf O O O O O O O O Hf Hf O Hf Hf Hf O O O Hf O O O O O O Hf O Hf O O O O O O Hf Hf O O O Hf O O O O Hf Hf O O O O U U U O O O Te O U O O O O O Te O O O O O O O O O U U", "tags": "101100001101111010111001000011101101111100010001011101000000111001010010112112121122211212111222212212111212222211222221211211111212212111122212111111111111111111111111111111", "positions_angstrom": [[4.148, 7.687, 10.362], [8.443, 6.073, 7.565], [5.898, 3.729, 11.431], [6.03, 0.691, 11.8], [9.724, 2.888, 8.046], [2.887, 0.908, 7.75], [4.263, 3.494, 6.718], [10.034, 6.24, 5.555], [0.897, 9.423, 9.736], [3.861, 5.635, 17.5], [4.219, 4.968, 6.052], [9.638, 6.4, 10.088], [3.545, 1.754, 8.974], [4.068, 5.16, 9.96], [0.01, 8.161, 11.676], [7.697, 0.242, 5.576], [2.188, 2.658, 11.694], [8.454, 5.959, 5.932], [6.842, 9.907, 9.596], [0.455, 6.731, 10.988], [4.551, 4.626, 11.402], [3.634, 6.554, 7.913], [2.22, 6.694, 5.749], [5.082, 8.952, 21.249], [1.938, 1.7, 6.664], [7.77, 4.581, 5.341], [6.352, 8.117, 5.835], [4.83, 7.526, 5.691], [7.647, 4.676, 9.719], [6.131, 0.727, 10.2], [8.512, 2.862, 11.543], [3.028, 2.708, 5.962], [8.921, 8.775, 8.717], [8.896, 5.455, 9.009], [8.655, 2.882, 6.859], [9.516, 1.925, 9.336], [6.522, 1.209, 15.218], [3.256, 3.848, 11.971], [0.601, 2.932, 11.364], [9.809, 2.038, 10.934], [7.491, 9.409, 8.219], [9.236, 10.458, 5.132], [0.541, 7.594, 7.65], [0.489, 9.673, 11.296], [6.641, 9.567, 5.103], [3.904, 3.24, 8.311], [10.012, 4.357, 8.681], [4.733, 0.796, 9.416], [6.643, 8.289, 7.418], [3.351, 6.536, 9.514], [7.243, 3.363, 10.61], [1.738, 9.904, 12.291], [7.672, 0.173, 7.21], [10.014, 0.479, 11.421], [0.144, 10.117, 7.417], [0.609, 8.67, 5.248], [5.844, 3.1, 6.547], [0.024, 8.908, 8.498], [0.727, 7.261, 6.049], [7.322, 1.73, 5.024], [0.776, 5.796, 13.889], [7.6, 2.107, 20.557], [1.785, 6.638, 10.022], [1.306, 0.767, 5.492], [0.179, 10.134, 5.787], [4.641, 7.48, 11.91], [0.671, 2.4, 7.465], [2.969, 8.098, 15.846], [3.73, 6.478, 6.316], [7.495, 7.1, 5.289], [6.878, 2.094, 9.688], [7.357, 3.101, 5.93], [10.36, 5.431, 21.371], [5.108, 1.933, 21.344], [7.465, 7.159, 24.548], [1.1, 7.119, 20.823], [6.796, 5.867, 17.267], [8.612, 1.91, 24.976], [9.753, 5.313, 14.318], [8.939, 3.661, 23.163], [4.867, 7.097, 19.54], [10.336, 1.921, 21.264], [3.362, 5.406, 24.974], [0.965, 3.657, 22.97], [0.926, 8.909, 24.929], [1.186, 0.18, 20.876], [3.332, 4.511, 15.902], [8.614, 8.908, 24.976], [6.302, 3.698, 20.863], [6.213, 3.662, 22.964], [1.336, 1.919, 14.889], [3.724, 5.331, 19.546], [3.772, 9.004, 19.614], [7.465, 3.66, 24.55], [3.368, 8.913, 24.973], [6.172, 8.911, 24.918], [4.804, 8.912, 23.443], [4.723, 5.99, 15.144], [10.056, 8.91, 23.454], [3.367, 1.91, 24.972], [2.421, 3.575, 19.308], [3.684, 3.66, 23.155], [2.331, 1.912, 21.256], [7.589, 7.587, 19.084], [4.956, 3.621, 19.384], [3.688, 7.16, 23.163], [1.934, 4.797, 14.416], [4.804, 1.912, 23.443], [7.468, 0.158, 24.55], [0.923, 1.911, 24.931], [10.056, 1.911, 23.455], [2.218, 3.658, 24.553], [3.627, 1.931, 19.799], [8.006, 9.93, 13.523], [8.937, 7.163, 23.158], [6.168, 5.41, 24.92], [2.218, 7.16, 24.554], [6.214, 7.158, 22.962], [0.967, 7.162, 22.969], [7.419, 5.281, 20.176], [3.688, 0.162, 23.156], [4.742, 8.782, 17.682], [2.318, 5.484, 20.952], [2.222, 0.159, 24.555], [2.554, 0.236, 19.296], [6.393, 7.169, 20.796], [7.582, 8.924, 21.183], [6.114, 8.509, 15.315], [7.77, 10.495, 19.157], [0.92, 5.414, 24.922], [2.306, 8.876, 21.055], [8.61, 5.412, 24.973], [4.801, 5.409, 23.445], [6.447, 0.182, 20.792], [6.172, 1.912, 24.917], [5.006, 0.277, 19.444], [10.27, 0.036, 19.47], [9.023, 8.947, 19.761], [9.346, 6.85, 16.858], [8.94, 0.16, 23.164], [0.966, 0.159, 22.974], [6.215, 0.159, 22.963], [0.919, 3.702, 20.803], [10.052, 5.413, 23.449], [4.276, 10.157, 13.991], [2.655, 1.926, 10.319], [9.977, 2.563, 14.657], [9.922, 1.574, 17.396], [8.984, 1.846, 18.934], [2.371, 9.014, 14.076], [6.226, 10.056, 13.663], [1.435, 10.441, 15.089], [5.098, 5.376, 21.332], [0.914, 7.305, 14.519], [5.644, 1.869, 16.728], [5.838, 8.418, 12.317], [8.455, 5.83, 18.244], [9.896, 3.685, 19.342], [0.639, 9.062, 17.269], [0.75, 5.787, 12.261], [2.344, 7.345, 19.018], [9.078, 4.197, 16.82], [8.714, 3.89, 15.02], [7.154, 2.451, 17.696], [4.945, 5.93, 12.254], [2.171, 1.93, 13.139], [2.507, 2.719, 16.186], [10.292, 8.836, 21.355], [3.329, 7.748, 12.893], [10.195, 7.186, 19.244], [5.118, 3.497, 15.936], [1.391, 5.561, 16.921], [1.054, 7.347, 17.126], [5.042, 7.316, 16.489]]}, "structure_after_r2SCAN": {"cell_angstrom": [10.5, 10.5, 30.0], "elements": "O O O O Si O Si O O O O O Si O O Si Si Si O Si Si O O O Si O Si O O Si O O O Si O O O O O Si Si O O Si O O O O O Si Si O O O O O O Si Si O Si O O O Si Si O O Si O O Si O O Hf Hf O O O O O O O O O Hf Hf O Hf O Hf Hf Hf Hf O O Hf O Hf O O O O O O O O Hf Hf O Hf Hf Hf O O O Hf O O O O O O Hf O Hf O O O O O O Hf Hf O O O Hf O O O O Hf Hf O O O O U U U O O O Te O U O O O O O Te O O O O O O O O O U U", "tags": "101100001101111010111001000011101101111100010001011101000000111001010010112112121122211212111222212212111212222211222221211211111212212111122212111111111111111111111111111111", "positions_angstrom": [[4.166, 7.66, 10.319], [8.443, 6.073, 7.565], [5.794, 3.714, 11.318], [6.13, 0.723, 11.746], [9.724, 2.888, 8.046], [2.887, 0.908, 7.75], [4.263, 3.494, 6.718], [10.034, 6.24, 5.555], [0.888, 9.482, 9.716], [4.043, 5.806, 17.381], [4.219, 4.968, 6.052], [9.595, 6.412, 10.081], [3.48, 1.779, 9.004], [3.827, 5.129, 10.009], [-0.067, 8.237, 11.622], [7.697, 0.242, 5.576], [2.082, 2.655, 11.758], [8.454, 5.959, 5.932], [6.788, 9.911, 9.563], [0.41, 6.815, 10.939], [4.439, 4.596, 11.399], [3.634, 6.554, 7.913], [2.22, 6.694, 5.749], [5.48, 9.197, 21.003], [1.938, 1.7, 6.664], [7.77, 4.581, 5.341], [6.352, 8.117, 5.835], [4.83, 7.526, 5.691], [7.612, 4.688, 9.684], [6.114, 0.754, 10.137], [8.415, 2.877, 11.506], [3.028, 2.708, 5.962], [8.918, 8.79, 8.738], [8.883, 5.45, 8.997], [8.655, 2.882, 6.859], [9.487, 1.937, 9.335], [6.596, 1.358, 14.909], [3.225, 3.777, 12.076], [0.519, 2.997, 11.368], [9.746, 2.086, 10.934], [7.491, 9.409, 8.219], [9.236, 10.458, 5.132], [0.541, 7.594, 7.65], [0.436, 9.738, 11.255], [6.641, 9.567, 5.103], [3.904, 3.24, 8.311], [10.012, 4.357, 8.681], [4.648, 0.821, 9.515], [6.643, 8.289, 7.418], [3.286, 6.558, 9.493], [7.171, 3.372, 10.54], [1.732, 9.977, 12.202], [7.672, 0.173, 7.21], [9.966, 0.53, 11.425], [0.144, 10.117, 7.417], [0.609, 8.67, 5.248], [5.844, 3.1, 6.547], [0.024, 8.908, 8.498], [0.727, 7.261, 6.049], [7.322, 1.73, 5.024], [0.808, 6.021, 13.824], [7.952, 2.362, 20.192], [1.726, 6.776, 9.963], [1.306, 0.767, 5.492], [0.179, 10.134, 5.787], [4.649, 7.464, 11.86], [0.671, 2.4, 7.465], [3.044, 8.321, 15.782], [3.73, 6.478, 6.316], [7.495, 7.1, 5.289], [6.835, 2.113, 9.589], [7.357, 3.101, 5.93], [10.75, 5.662, 21.116], [5.516, 2.199, 21.123], [7.881, 7.438, 24.317], [1.452, 7.398, 20.585], [6.989, 6.078, 17.086], [9.029, 2.189, 24.744], [9.784, 5.569, 14.269], [9.355, 3.94, 22.932], [5.156, 7.361, 19.279], [10.744, 2.216, 21.128], [3.779, 5.685, 24.742], [1.381, 3.936, 22.739], [1.342, 9.188, 24.697], [1.545, 0.473, 20.662], [3.334, 4.686, 15.804], [9.03, 9.187, 24.745], [6.719, 3.93, 20.658], [6.63, 3.941, 22.732], [1.147, 1.972, 15.054], [4.148, 5.502, 19.372], [4.09, 9.285, 19.386], [7.881, 3.939, 24.318], [3.785, 9.192, 24.741], [6.589, 9.19, 24.686], [5.221, 9.191, 23.211], [4.717, 6.214, 15.031], [10.473, 9.189, 23.222], [3.784, 2.189, 24.74], [2.814, 3.814, 19.123], [4.1, 3.939, 22.924], [2.739, 2.16, 21.058], [7.878, 7.889, 18.836], [5.375, 3.837, 19.177], [4.105, 7.439, 22.932], [2.001, 5.092, 14.364], [5.22, 2.191, 23.211], [7.884, 0.437, 24.318], [1.34, 2.19, 24.699], [10.472, 2.19, 23.224], [2.634, 3.937, 24.321], [4.014, 2.171, 19.599], [8.108, 9.916, 13.385], [9.353, 7.442, 22.926], [6.584, 5.69, 24.689], [2.634, 7.439, 24.322], [6.631, 7.437, 22.73], [1.383, 7.442, 22.738], [7.792, 5.517, 19.884], [4.104, 0.442, 22.924], [4.929, 9.082, 17.428], [2.709, 5.809, 20.689], [2.639, 0.438, 24.323], [2.89, 0.516, 19.07], [6.704, 7.513, 20.547], [7.991, 9.266, 20.856], [6.331, 8.537, 15.178], [8.143, 10.784, 18.753], [1.336, 5.693, 24.69], [2.694, 9.168, 20.88], [9.027, 5.692, 24.741], [5.218, 5.688, 23.213], [6.863, 0.485, 20.53], [6.588, 2.192, 24.685], [5.38, 0.528, 19.237], [10.567, 0.485, 19.265], [9.427, 9.246, 19.395], [9.478, 7.1, 16.626], [9.357, 0.439, 22.932], [1.383, 0.438, 22.742], [6.632, 0.438, 22.732], [1.295, 3.936, 20.593], [10.468, 5.692, 23.217], [4.355, 10.184, 13.89], [2.564, 1.974, 10.34], [9.933, 2.834, 14.431], [10.332, 1.753, 16.877], [9.308, 2.079, 18.469], [2.448, 9.181, 13.964], [6.333, 10.058, 13.521], [1.448, 10.469, 15.069], [5.531, 5.657, 21.091], [0.96, 7.55, 14.426], [5.804, 2.019, 16.444], [5.877, 8.383, 12.254], [8.684, 6.093, 18.036], [10.313, 3.743, 19.043], [0.365, 9.312, 17.345], [0.786, 5.909, 12.213], [2.522, 7.83, 18.748], [9.28, 4.39, 16.704], [8.738, 4.152, 14.918], [7.433, 2.596, 17.208], [4.892, 5.909, 12.224], [1.944, 1.96, 13.225], [2.447, 2.929, 16.097], [10.667, 9.132, 21.029], [3.335, 7.826, 12.825], [10.443, 7.333, 19.03], [5.128, 3.622, 15.744], [1.572, 5.924, 16.824], [1.157, 7.71, 16.997], [5.173, 7.482, 16.375]]}, "run_times": ["melt and quench of 2 cells with the learned potential PET-MAD, 64 runs (174 atoms): 2,227 to 6,177 s each on 4 vCPUs (AMD EPYC, Intel Xeon).", "r²SCAN relaxation, 127 runs (174 atoms): 573 to 6,241 s each on 16 vCPUs (AMD EPYC, Intel Xeon).", "HSE06 single point, 4 runs (174 atoms): 844 to 1,177 s each on 16 vCPUs (AMD EPYC)."]}